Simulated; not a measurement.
{"formula": "K2Mn2O3", "space_group": "P2_1/c", "property": "band gap and magnetic moments under pressure", "method": {"name": "r²SCAN+U (U = 1.7 eV on Mn), from cells of slightly less and more volume with the shape and atoms relaxed, at 0 K", "program": "dft", "known_error": "In our tests of r²SCAN on nine mostly stiff crystals without moments, the gap's dE/d ln V was on average 1.0 eV from the measured one and its dE/dP 7 meV per GPa, though a soft crystal's error per GPa can be many times that, and those tests say nothing of a magnet's slopes."}, "notes": ["The remaining notes are on the crystal's structure and ground state.", "A non-collinear magnetic order, of which none was calculated, may be lower.", "In our tests on oxides of divalent Mn or Ni, the gap in r²SCAN with a U was mostly too narrow, by up to 1.8 eV.", "r²SCAN+U can choose the wrong magnetic order, or give one to a crystal that really has none."], "values": {"gap_slope_with_pressure_meV_per_GPa": 31.1, "gap_slope_with_log_volume_eV": -2.06, "least_direct_gap_slope_with_log_volume_eV": -2.56, "log_moment_slope_with_log_volume": 0.11, "hydrostatic_bulk_modulus_GPa": 66.2}, "structure": {"cell": {"a": 5.944, "b": 6.486, "c": 6.3, "beta": 113.27}, "sites": [["K", "4e", 0.1871, 0.138, 0.4311], ["Mn", "4e", 0.3324, 0.615, 0.5664], ["O", "2a", 0, 0, 0], ["O", "4e", 0.4181, 0.6309, 0.2786]], "relaxed_in": "r²SCAN+U (U = 1.7 eV on Mn)", "starting_structure": "a calculated one from the Materials Project"}, "ground_state": {"method": "r²SCAN+U", "program": "dft", "energy_above_hull_meV_per_atom": 0, "band_gap_eV": 1.74, "magnetic_order": "antiferromagnetic"}, "notes_on_the_results": {"notes": ["With 2% less and more volume (steps of 0.02 in ln V), and the shape and atoms relaxed, in the same magnetic order, the pressure changes by +1.37 and −1.28 GPa, which is a bulk modulus of 66.2 GPa. Each 1% of volume changes a by 0.41%, b by 0.15% and c by 0.57%, and the angles too.", "The r²SCAN+U gap changes by +42 meV when squeezed and by −40 meV when stretched, so dE/d ln V is −2.06 eV and dE/dP is 31.1 meV per GPa.", "The least direct gap changes by +53 meV when squeezed and by −49 meV when stretched, so its dE/d ln V is −2.56 eV and its dE/dP is 38.6 meV per GPa.", "The integral of the spin density's size, which is 1.36 μB per atom, changes by −0.22% when squeezed and by +0.21% when stretched, so d ln m/d ln V is 0.11."]}, "run_times": {"this_property": ["r²SCAN+U relaxation in a fixed cell, 9 runs (14 atoms, 180 k-points, spin-polarised): from 25 s (1 step) to 53 s (4 steps) on 16 vCPUs (AMD EPYC), summing to 5.8 min.", "r²SCAN+U single point with band energies, 3 runs (14 atoms, 180 k-points, spin-polarised): from 23 s (bands at 68 k-points) to 28 s (bands at 53 k-points) on 16 vCPUs (AMD EPYC), summing to 75 s.", "Together these used 1.9 vCPU-hours."]}}